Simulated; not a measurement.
{"step": "SiHN(C(CH3)(NCH3))(CH3)* → SiN(C(CH3)(NCH3))(CH3)* + H*", "face": "Ir(111)", "about": "Part of a network of reactions for the thermal atomic layer deposition of Ir on itself. The slab was cut from the crystal at rev-vdW-DF2's lattice (a = 3.859 Å), and is 11.1 Å thick, with its lowest 67% of atoms held. In rev-vdW-DF2's tests of this slab with Cl, CO and an adatom, a finer k-mesh than the energies' moved an energy of adsorption by up to 0.02 eV (1.0%), a wider cell (where the site was the same) by 0.05 eV (2.3%), and more held layers by 0.06 eV (2.9%), where the percentages are of those energies' mean size.", "method": "Plane-wave PAW DFT in our DFT code. rev-vdW-DF2 made the structures and vibrations, from starts that learned potentials proposed, and r²SCAN+rVV10, optB88-vdW and RPBE are single points on those structures. optB88-vdW is close kin to rev-vdW-DF2, so their agreement shows little, and RPBE has no dispersion, so it binds large fragments too weakly. A star marks what is adsorbed. Each fragment is alone in its cell on a clean face, where a film that grows is crowded and rough. Energies are electronic, with no zero-point energy unless they say so. The slab is Ir96, with its lowest 64 atoms held, in a cell of 1.03 nm² by 30 Å, with a dipole correction. Its k-mesh is 2×2 shifted for structures and 3×3 shifted for energies, which are extrapolated from a Gaussian smearing of 0.2 eV. Each energy had a search for lower electronic states. rev-vdW-DF2's also tested for a magnet, and the other methods have spin only where it found one. Wavenumbers are with the slab held still, so by the reduced mass the stretch of a bond to one of its atoms is too low, by up to about half where that atom is much the lighter. Reactants and products are each at their lowest found, and apart, from runs that aren't among those timed here. Atoms count as bonded within 1.22 times the sum of their covalent radii plus 0.1 Å, and hollows of different stacking aren't told apart.", "search": "The learned potential PET-MAD began 18 scans and 40 guesses with the bonds half made, and refined the lowest, which it also tried at 24 other places. Another learned potential climbed from 32 copies of the lowest tops. DFT tried 3 of the lowest paths, and a lower one may exist. Moves between sites and conformers are taken to be faster than the step. One calculator jumped between all these structures, which is the likely cause of any warning on its trajectory's energy.", "known_errors": ["Against 15 barriers of small molecules on Ru, Rh, Ir and NiAl, derived from measurements (three are those of functionals that match molecular beams, one of them RPBE), the mean absolute error was 0.41 eV (46% of the mean size) in rev-vdW-DF2, 0.50 (55%) in r²SCAN+rVV10, 0.35 (39%) in optB88-vdW and 0.16 (18%) in RPBE. On average rev-vdW-DF2 put the 7 from the gas 0.56 eV (77%) too low, the 5 splittings on the surface 0.29 eV (31%) too low and the 3 recombinations 0.28 eV (22%) too high. In rev-vdW-DF2, 29 differences between them of over 0.2 eV (0.87 on average) were 58% off, and 86% had the right sign. So rev-vdW-DF2 missed our pass mark (0.2 eV and 25%, with differences under 50% off and 85% right in sign). RPBE met it. Trends between faces are barely tested. No measured case had a halogen, a precursor or a large ligand, or was on Mo or a silicide.", "A random 162 steps were searched again on PET-MAD alone, about three times as hard and from another seed. In rev-vdW-DF2 its top was over 0.1 eV lower (about 14% of a typical barrier) in 24, and that much higher in 11. Only 10 of the lower ones were converged saddles that lead to the products, and those were at most 0.5 eV lower.", "As a test of the program alone, VASP made r²SCAN+rVV10 single points on the same structures for 1099 steps of smaller fragments without spin. Its barriers differed from our DFT code's by a mean 0.004 eV (0.6% of their mean size), and by at most 0.03."], "outcome": "The top is a saddle that was converged on DFT's forces, with a negative curvature along its mode. DFT relaxations from its two sides gave the structures before and after it. Those could stop at 0.05 eV/Å, so either may be a shelf and no true minimum.", "top_above_the_reactants_eV": {"rev-vdW-DF2": 0.76, "r²SCAN+rVV10": 0.8, "optB88-vdW": 0.87, "RPBE": 1.11, "range": "0.35 eV, 40% of their mean size (0.11 eV without RPBE)"}, "reaction_energy_eV": {"rev-vdW-DF2": 0.07, "r²SCAN+rVV10": 0.02, "optB88-vdW": 0.08, "RPBE": -0.26, "range": "0.34 eV, 316% of their mean size (0.06 eV without RPBE)", "signs": "differ, but only by RPBE's"}, "rates": {"about": "By transition-state theory, at kT/h over the highest in free energy of the top and the two sides, with no tunnelling, diffusion or count of equivalent paths. Where two fragments meet, a constant is per site, and is to be multiplied by both coverages. The adsorbate's atoms vibrate harmonically on a rigid slab, with imaginary modes and those under 50 cm⁻¹ raised to that, which understates the entropy of what is loosely bound.", "°C": [200, 300, 400], "forward": {"rev-vdW-DF2_zero_point_change_to_the_top_eV": -0.11, "rev-vdW-DF2_prefactor_over_the_top_at_300_°C_per_s": "2.0e+12", "log10_rate_constant_per_s": {"rev-vdW-DF2": [5.3, 6.6, 7.5], "r²SCAN+rVV10": [4.9, 6.3, 7.2], "optB88-vdW": [4.1, 5.6, 6.6], "RPBE": [1.6, 3.5, 4.8], "range": [3.7, 3.1, 2.7], "range_without_RPBE": [1.2, 1.0, 0.9]}}, "backward": {"rev-vdW-DF2_zero_point_change_to_the_top_eV": -0.09, "rev-vdW-DF2_prefactor_over_the_top_at_300_°C_per_s": "3.4e+11", "log10_rate_constant_per_s": {"rev-vdW-DF2": [5.1, 6.2, 7.0], "r²SCAN+rVV10": [4.1, 5.4, 6.4], "optB88-vdW": [4.0, 5.3, 6.3], "RPBE": [-2.1, 0.3, 2.0], "range": [7.2, 5.9, 5.0], "range_without_RPBE": [1.1, 0.9, 0.7]}}}, "in_rev-vdW-DF2": {"apart": {"SiHN(C(CH3)(NCH3))(CH3)*": "N to 1 Ir (×2); Si to 3 Ir", "SiN(C(CH3)(NCH3))(CH3)*": "N to 1 Ir; Si to 3 Ir", "H*": "H to 1 Ir"}, "along_the_path": {"before": {"eV_against_the_top_on_the_structures_mesh": -0.62, "parting_Si16–H17_Å": 1.5, "bonded": "N to 2 Ir; C to 1 Ir; N to 1 Ir; Si to 3 Ir"}, "top": {"eV_against_the_top_on_the_structures_mesh": 0.0, "parting_Si16–H17_Å": 1.58, "bonded": "N to 2 Ir; C to 1 Ir; N to 1 Ir; Si to 3 Ir"}, "after": {"eV_against_the_top_on_the_structures_mesh": -0.28, "parting_Si16–H17_Å": 2.65, "bonded": "N to 2 Ir; C to 1 Ir; N to 1 Ir; Si to 3 Ir; H to 1 Ir"}}, "at_the_top": {"bonds_to_the_slab_Å": {"N5–Ir(s)": [2.08, 2.27], "C6–Ir(s)": [2.1], "N11–Ir(s)": [2.18], "Si16–Ir(s)": [2.26, 2.48, 2.59]}, "own_bonds_Å": {"C1–N5": 1.48, "N5–C6": 1.48, "C6–C7": 1.52, "C6–N11": 1.54, "N11–C12": 1.48, "N11–Si16": 1.86, "Si16–H17": 1.58}, "bader_charge_e": 0.4, "bader_charges_e": {"C1": 0.3, "N5": -0.9, "C6": 0.42, "C7": 0.02, "N11": -1.22, "C12": 0.29, "Si16": 1.77}, "work_function_eV": {"clean": 5.75, "with_it": 4.21}, "d_band_centre_of_the_bonded_atoms_when_clean_eV": -2.13, "largest_move_of_a_slab_atom_Å": 0.15, "wavenumbers_cm-1": "678i 122 139 151 174 194 220 255 269 274 288 300 302 344 360 367 446 520 583 594 669 701 781 997 1009 1037 1063 1071 1086 1098 1137 1153 1346 1375 1385 1406 1414 1419 1427 1430 1446 1702 2914 2921 2925 2992 2995 2996 3000 3017 3021", "structure_Å": "C1 0.00 0.00 2.89; H2 0.86 -0.58 2.52; H3 -0.68 -0.67 3.44; H4 0.37 0.78 3.57; N5 -0.69 0.59 1.73; C6 -1.84 1.48 1.96; C7 -2.74 1.06 3.11; H8 -3.67 1.65 3.09; H9 -2.26 1.18 4.09; H10 -3.02 0.00 2.98; N11 -1.42 2.96 2.12; C12 -0.36 3.27 3.11; H13 -0.64 2.89 4.11; H14 0.60 2.83 2.79; H15 -0.23 4.36 3.15; Si16 -2.77 4.20 1.84; H17 -2.41 5.70 2.16; Ir(s) 0.27 1.32 0.03; Ir(s) -1.18 -0.94 0.12; Ir(s) -2.62 1.37 0.02; Ir(s) -1.09 3.66 0.09; Ir(s) -2.52 6.10 0.10; Ir(s) -4.03 3.71 0.03"}}, "run_times": ["a search for a fragment's poses with the learned potential PET-MAD (113 atoms): 889 s on 16 vCPUs (AMD EPYC).", "a search for a step's saddles with the learned potential PET-MAD (113 atoms): 1,145 s on 16 vCPUs (AMD EPYC).", "rev-vdW-DF2 search for a saddle and its ends in our DFT code, with the learned potential PET-MAD choosing the steps (113 atoms): 5,102 s on 16 vCPUs (Intel Xeon).", "rev-vdW-DF2 relaxation of a slab in our DFT code (96 atoms): 58 s on 16 vCPUs (AMD EPYC).", "rev-vdW-DF2 single point on a slab in our DFT code, with a search for lower electronic states, 3 runs (96 to 113 atoms): 37 to 925 s each on 16 vCPUs (AMD EPYC, Intel Xeon).", "r²SCAN+rVV10 single point on a slab in our DFT code, with a search for lower electronic states, 2 runs (96 to 113 atoms): 276 to 330 s each on 16 vCPUs (AMD EPYC).", "optB88-vdW single point on a slab in our DFT code, with a search for lower electronic states, 2 runs (96 to 113 atoms): 70 to 148 s each on 16 vCPUs (AMD EPYC, Intel Xeon).", "RPBE single point on a slab in our DFT code, with a search for lower electronic states, 2 runs (96 to 113 atoms): 52 to 90 s each on 16 vCPUs (AMD EPYC).", "searches for saddles and their ends with a learned potential, and not DFT (113 atoms): 20 s on one shared H100.", "rev-vdW-DF2 force constants of an adsorbate by finite differences in our DFT code, 3 runs (113 atoms): 887 to 6,127 s each on 16 vCPUs (AMD EPYC, Intel Xeon)."]}